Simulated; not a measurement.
{"formula": "SrPb2PtO6", "space_group": "P2_1/c", "property": "relaxed structure and formation energy", "method": {"name": "r²SCAN", "program": "dft", "known_error": "On oxides and halides in our tests, it missed measured formation enthalpies by 0.07 eV per atom and volumes by 1% on average. Its competing phases and elements may have used any of our builds. Put on one zero, their energies agreed within 0.13 meV per atom in nine of ten, but about one magnetic run in fifty ended in another state."}, "notes": ["A learned potential took the relaxation's first steps, and DFT finished it. No distortion of lower symmetry was looked for, except any that an order of spins or orbitals brings, so the crystal may be unstable against one.", "The values with spin–orbit coupling rest on a further run, with no atom moved. All the others leave it out. In our tests on four compounds of Pb, formation energies lay 0.12 eV per atom below measured enthalpies on average without the coupling, and 0.03 below with it.", "The hull is built from a list of measured and predicted phases of these elements, in the same method. Most of those were relaxed by a learned potential and then loosely by DFT, which in a few left the potential's cell as it was.", "In our tests the cohesive energies of 22 transition metals missed by 0.4 eV per atom on average, and a compound carries its elements' errors in proportion.", "Without spin–orbit coupling, which lowers free atoms of Tl, Pb, Bi and Po, the cohesive energy is too high.", "The states at the Fermi level are averaged over about 0.1 eV.", "A label such as O1 counts that element's sites, in the structure's order.", "The formation energy is relative to fcc Sr (ferromagnetic in r²SCAN, unlike the real metal; the moments lower that metal by about 8 meV per Sr atom), fcc Pb, fcc Pt and O₂ molecules.", "Our list of phases has no other structure of this formula, so none was compared."], "values": {"formation_energy_eV_per_atom": -1.368, "energy_above_hull_meV_per_atom": 72, "cohesive_energy_eV_per_atom": 4.38, "band_gap_eV": 0.0, "states_at_fermi_level_per_eV_per_atom": 0.2, "unenhanced_sommerfeld_coefficient_mJ_per_K2_per_mol_of_atoms": 0.48, "density_g_per_cm3": 9.05, "volume_Å3_per_atom": 14.55, "magnetic_order": "none", "formation_energy_with_spin_orbit_eV_per_atom": -1.327, "band_gap_with_spin_orbit_eV": 0.0, "states_at_fermi_level_with_spin_orbit_per_eV_per_atom": 0.18, "dimensions_of_bonding": 3, "is_polar": false, "nearest_neighbours_Å": {"Pt–O": 1.98, "Pb–O": 2.32, "Sr–O": 2.41}, "neighbours": {"Sr": "6 O (2 at 2.41, 2 at 2.61 and 2 at 2.63 Å)", "Pb": "6 O at 2.32 to 2.45 Å", "Pt": "6 O (2 at 1.98, 2 at 1.99 and 2 at 2.01 Å) [PtO₆ octahedron, angles 85 to 95°]", "O1": "1 Pt at 1.98 Å, 2 Pb at 2.33 and 2.45 Å and 1 Sr at 2.41 Å", "O2": "1 Pt at 2.01 Å, 2 Pb at 2.41 and 2.45 Å and 1 Sr at 2.63 Å", "O3": "1 Pt at 1.99 Å, 2 Pb at 2.32 and 2.42 Å and 1 Sr at 2.61 Å"}, "shortest_distances_of_other_pairs_Å": {"Pb–Pt": 3.36, "Sr–Pb": 3.45, "Pb–Pb": 3.73}, "lowest_mixture_of_other_formulas": [{"formula": "Pb4Pt4O13", "space_group": "F-43m", "share_of_atoms": 0.45, "formation_energy_eV_per_atom": -0.937, "structure_is_from": "our own calculations"}, {"formula": "SrPbO3", "space_group": "Pnma", "share_of_atoms": 0.429, "formation_energy_eV_per_atom": -1.933, "structure_is_from": "the Materials Project"}, {"formula": "Sr4PbPt4O11", "space_group": "P-1", "share_of_atoms": 0.071, "formation_energy_eV_per_atom": -1.784, "structure_is_from": "the Materials Project"}, {"formula": "PbO", "space_group": "P4/nmm", "share_of_atoms": 0.05, "formation_energy_eV_per_atom": -1.248, "structure_is_from": "the Materials Project"}], "energy_above_that_mixture_meV_per_atom": 72}, "structure": {"cell": {"a": 5.64, "b": 6.237, "c": 9.96, "beta": 123.81}, "sites": [["Sr", "2a", 0, 0, 0], ["Pb", "4e", 0.2163, 0.0326, 0.7239], ["Pt", "2d", 0.5, 0, 0.5], ["O", "4e", 0.1773, 0.1586, 0.4794], ["O", "4e", 0.2155, 0.7388, 0.8872], ["O", "4e", 0.4181, 0.111, 0.2903]], "relaxed_in": "r²SCAN", "before_relaxation": {"source": "a calculated one from the Alexandria database", "space_group": "P2_1/c", "cell": {"a": 5.732, "b": 6.274, "c": 10.136, "beta": 123.78}, "sites": [["Sr", "2a", 0, 0, 0], ["Pb", "4e", 0.2154, 0.033, 0.7227], ["Pt", "2d", 0.5, 0, 0.5], ["O", "4e", 0.1787, 0.1604, 0.4789], ["O", "4e", 0.218, 0.7424, 0.8907], ["O", "4e", 0.4145, 0.1077, 0.2895]]}}, "notes_on_the_results": {"notes": ["Through its 6 O, Sr shares faces with 2 Pb, and corners with 6 Pb and 6 Pt. Through its 6 O, Pb shares a face with 1 Sr, edges with 1 Pb and 2 Pt, and corners with 3 Sr, 4 Pb (Pb–O–Pb 118 to 130°) and 2 Pt. Through its 6 O, Pt shares edges with 4 Pb, and corners with 6 Sr and 4 Pb.", "No lower state came from starting with parallel spins.", "It has no gap, as the valence and conduction bands overlap, by at least 0.22 eV.", "With spin–orbit coupling it has no gap, as the valence and conduction bands overlap by at least 0.10 eV. Without it there is none, as they overlap by at least 0.22 eV. The two overlaps come from different k-points, so a change in them needn't all be the coupling's."]}, "run_times": {"relaxation_and_ground_state": ["The learned potential PET-MAD, first guess at the structure, which DFT may not use (20 atoms): 12 s on 4 vCPUs (AMD EPYC).", "r²SCAN single point, 2 runs (20 atoms): 16 s (72 k-points, light settings) and 32 s (36 k-points, spin-polarised) on 4 vCPUs (Intel Xeon).", "r²SCAN single point, 3 runs (20 atoms): from 10 s to 19 s (both of those: 72 k-points, spin-polarised, light settings) on 16 vCPUs (Intel Xeon), summing to 46 s.", "r²SCAN relaxation (20 atoms, 140 k-points, 5 steps): 28 s on 16 vCPUs (Intel Xeon).", "r²SCAN single point with band energies, 3 runs (20 atoms, 160 k-points): from 17 s (bands at 224 k-points) to 25 s (bands at 63 k-points) on 16 vCPUs (Intel Xeon), summing to 60 s.", "r²SCAN single point with density of states (20 atoms, 80 k-points, 640-point k-mesh for the density of states): 14 s on 16 vCPUs (Intel Xeon).", "r²SCAN+SOC single point with density of states (20 atoms, 80 k-points, 640-point k-mesh for the density of states): 2.0 min on 16 vCPUs (Intel Xeon).", "r²SCAN+SOC single point with band energies (20 atoms, 80 k-points, bands at 16 k-points): 37 s on 16 vCPUs (Intel Xeon).", "Together these used 86 vCPU-minutes."]}}